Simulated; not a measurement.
{"material": "amorphous SiO₂/largely crystalline HfO₂ with an oxide layer of 75% Ge and 25% B", "family": "dipole layers between amorphous silica and largely crystalline hafnia", "design": {"dopant": "Ge", "codopant": "B", "share": 25}, "added_cations_1e14_per_cm2": {"B": 1.81, "Ge": 5.44}, "method": "Learned potentials made this structure. NEP89 quenched the two films, and PET-MAD relaxed them, and then, with every mass set to 25 u, melted the middle of the stack at 5000 K, held it at 3200 K for 4.5 ps, cooled it to 1400 K in 9 ps and then to 100 K, and relaxed it. r²SCAN at 500 eV (PAW, Γ point, dipole correction) then relaxed it for up to 12 steps, towards 0.12 eV/Å. Atoms tagged 0 stayed where the potentials put them, and those tagged 2 moved as one body. The undoped stacks' and crystalline oxides' values were calculated beforehand in the DFT code, with the same PAW files. A threshold shift is the vacuum step of a blank, which is the same stack with a layer of HfO₂, less this stack's.", "check_against_measurements": "This method missed its check: for six elements, differences between mean shifts were 0.32 V off, where 0.25 was allowed and predicting no change gives 0.44. That supports a large change's direction, and not its size. The other quantities are unchecked. No measured shift was compared for B. No measured shift was compared for Ge.", "limits": "There is no silicon channel, gate metal or fixed charge, and the layer was put at the interface by hand. The potentials have no explicit long-range electrostatics. PET-MAD's energies favour large dipoles more than r²SCAN's do, so it probably exaggerates differences between layers. The slab's free faces can set its gap. The melt's height is fixed by an assumed volume for each oxide, which the added thickness mostly repeats.", "note": "This is one small glass. Its step scatters from glass to glass by 0.6 to 1.2 V, depending on the layer, so only the mean of many is a prediction. A state's shares are as the DFT code divides it among the atoms, and another division would give other shares.", "zero_of_the_shifts": "The blank only adds HfO₂ to HfO₂, which should shift nothing, yet its vacuum step lies 0.26 ± 0.05 V from that of the stack with no layer, for an unknown cause. So the zero of these shifts is unsure by about that much, and those from the blank were mostly more negative than the measured ones. This layer's mean shift is negative from the blank and positive from the stack with no layer, so the calculation doesn't show which way it moves a threshold.", "threshold_shift_of_all_cells_V": {"mean": -0.161, "standard_error": 0.087, "cells": 124, "mean_from_the_stack_with_no_layer": 0.099}, "r2SCAN": {"vacuum_step_hafnia_less_silica_eV": -0.565, "slab_gap_eV": 3.586, "highest_filled_state_shares": {"O": 0.95, "Si": 0.0, "Hf": 0.05, "Ge": 0.0, "B": 0.0}, "lowest_empty_state_shares": {"O": 0.52, "Si": 0.02, "Hf": 0.32, "Ge": 0.14, "B": 0.01}, "threshold_shift_V": -0.403, "largest_force_left_eV_per_angstrom": 0.09, "dopants": {"B": {"effective_coordination_number": 2.93, "oxygen_bond_angstrom": 1.377, "share_of_its_oxygens_on_Si": 0.17, "share_of_its_oxygens_on_Hf": 0.67}, "Ge": {"effective_coordination_number": 3.92, "oxygen_bond_angstrom": 1.748, "share_of_its_oxygens_on_Si": 0.22, "share_of_its_oxygens_on_Hf": 0.7}}, "Si_O_Si_bridges": 45, "oxygens_on_one_Si": 6, "O_O_bonds": 0}, "structure_from_the_learned_potentials": {"cell_angstrom": [10.5, 10.5, 29.0], "elements": "O O O Si O O Si O O Si Si Si O O Si Si O Si O Si O Si Si Si O O Si O Si O O O Si Si O O Si O O Si O O Si O O O O O O O O O O Si O Si Si O O Si O O O O O O O O Si O O O O Hf Hf O O O O O O O O Hf Hf O O Hf O O O Hf O O O O Hf Hf O O O O Hf O Hf O O O Hf O Hf Hf O O O O O Hf Hf Hf O O O Hf Hf O O Hf O Hf O O O Hf O Hf O O O O Hf O Hf O O O O Ge Ge O O O O O O O O O O O Ge B O Ge Ge B Ge", "tags": "01101111001111000100001000001101110101111011110100001100111001111000101021211221222121121211111111222211122221221211122112212211122222112112221111111111111111111111111", "positions_angstrom": [[9.99, 1.163, 5.31], [6.548, 1.244, 10.661], [6.108, 8.031, 12.649], [6.334, 0.602, 7.1], [10.446, 8.549, 9.225], [9.474, 4.905, 11.319], [9.003, 3.395, 10.974], [0.408, 9.59, 11.4], [8.33, 4.993, 7.803], [7.31, 4.896, 9.067], [10.397, 1.665, 9.182], [4.083, 8.545, 9.682], [3.779, 0.603, 15.114], [10.387, 2.745, 10.412], [10.016, 8.405, 7.691], [2.273, 7.023, 6.92], [2.165, 5.665, 6.022], [8.474, 6.161, 11.324], [5.89, 4.426, 8.387], [10.462, 2.546, 6.1], [2.137, 4.033, 8.092], [7.879, 7.685, 5.877], [4.443, 4.607, 11.626], [8.198, 4.75, 6.186], [9.816, 9.944, 7.19], [5.176, 10.099, 6.548], [4.969, 8.501, 6.77], [7.59, 0.715, 6.082], [6.503, 2.285, 11.878], [7.472, 6.191, 10.016], [8.616, 7.689, 7.315], [5.692, 3.62, 11.458], [1.735, 4.982, 12.205], [9.415, 9.054, 11.819], [2.608, 6.528, 8.446], [7.885, 3.582, 9.818], [9.007, 10.452, 5.865], [3.083, 4.083, 12.343], [3.958, 4.877, 10.082], [7.623, 0.318, 9.925], [3.638, 8.731, 13.104], [3.49, 7.952, 6.326], [6.295, 6.518, 13.226], [8.159, 9.708, 11.015], [8.98, 0.997, 9.448], [5.58, 1.62, 13.029], [8.546, 9.016, 5.113], [0.711, 4.208, 13.254], [6.987, 0.029, 8.465], [0.841, 7.789, 6.97], [8.214, 6.169, 5.343], [1.482, 3.083, 5.739], [4.139, 7.366, 10.83], [4.72, 8.46, 11.94], [6.249, 7.796, 6.032], [5.566, 3.624, 6.988], [2.54, 5.115, 9.311], [7.566, 5.81, 12.585], [1.078, 0.582, 9.36], [2.477, 4.132, 6.507], [10.492, 2.224, 7.682], [8.11, 2.654, 12.149], [4.836, 9.595, 10.752], [2.54, 9.04, 9.533], [4.967, 5.719, 12.74], [5.664, 2.043, 7.3], [4.088, 3.887, 6.36], [4.992, 8.235, 8.359], [1.047, 9.561, 9.896], [6.736, 4.058, 5.939], [1.485, 5.132, 10.574], [9.41, 3.754, 5.756], [3.586, 0.43, 21.873], [1.295, 0.454, 19.489], [2.174, 5.687, 22.358], [5.931, 7.479, 18.559], [2.271, 2.164, 20.171], [8.795, 2.188, 23.837], [8.797, 9.184, 23.838], [7.484, 9.122, 20.073], [1.059, 0.437, 22.072], [6.31, 3.938, 22.073], [0.737, 9.188, 23.884], [10.28, 6.875, 16.817], [10.091, 0.436, 23.465], [2.269, 3.363, 17.469], [2.174, 0.361, 17.704], [2.175, 9.186, 22.358], [8.951, 3.722, 14.937], [8.796, 5.688, 23.84], [2.246, 9.21, 20.133], [9.202, 3.615, 19.737], [10.154, 1.827, 20.021], [6.493, 4.044, 16.554], [9.808, 7.035, 18.823], [4.643, 1.808, 17.421], [7.816, 7.124, 19.23], [4.325, 3.99, 16.991], [8.838, 7.431, 21.88], [3.545, 9.184, 23.831], [8.839, 0.432, 21.881], [0.736, 2.188, 23.885], [6.115, 9.468, 18.377], [6.458, 1.553, 15.506], [3.567, 7.274, 17.217], [6.311, 0.439, 22.072], [3.585, 3.934, 21.874], [1.057, 3.937, 22.07], [4.838, 7.437, 23.459], [1.95, 5.866, 20.3], [7.426, 9.188, 22.365], [2.173, 2.188, 22.357], [1.523, 7.549, 17.786], [5.984, 2.187, 23.886], [5.0, 5.983, 16.52], [0.572, 4.187, 18.817], [4.664, 3.63, 19.104], [4.838, 0.436, 23.458], [10.091, 3.936, 23.464], [8.02, 2.51, 16.2], [7.538, 2.206, 20.26], [1.06, 7.436, 22.071], [6.312, 7.438, 22.074], [2.721, 4.089, 19.637], [4.838, 3.936, 23.459], [5.985, 5.686, 23.887], [8.153, 6.29, 17.189], [8.765, 0.333, 19.74], [6.739, 6.612, 14.768], [7.425, 2.188, 22.364], [3.543, 2.185, 23.828], [3.545, 5.688, 23.829], [0.738, 5.686, 23.884], [10.09, 7.436, 23.464], [4.4, 9.285, 17.169], [0.97, 7.69, 19.836], [3.587, 7.432, 21.873], [7.831, 5.398, 20.111], [2.816, 7.212, 15.416], [8.836, 3.935, 21.881], [7.426, 5.688, 22.366], [5.985, 9.189, 23.886], [5.746, 1.882, 19.214], [9.31, 9.206, 13.467], [7.221, 0.789, 18.216], [5.027, 0.152, 19.537], [10.077, 6.395, 14.844], [3.656, 0.43, 16.853], [10.318, 4.699, 14.661], [1.094, 8.898, 14.006], [9.053, 0.87, 15.669], [1.896, 6.492, 12.775], [8.609, 3.214, 17.966], [9.337, 7.474, 11.519], [4.212, 3.357, 15.102], [7.956, 8.973, 17.415], [0.537, 4.822, 16.503], [10.034, 8.761, 15.781], [10.042, 0.245, 18.079], [10.302, 9.436, 20.103], [2.395, 7.767, 13.828], [10.301, 8.931, 14.358], [3.246, 5.498, 18.083], [4.985, 1.848, 14.66], [9.156, 10.057, 16.735], [1.105, 4.062, 17.551], [6.74, 5.768, 16.28]]}, "structure_after_r2SCAN": {"cell_angstrom": [10.5, 10.5, 29.0], "elements": "O O O Si O O Si O O Si Si Si O O Si Si O Si O Si O Si Si Si O O Si O Si O O O Si Si O O Si O O Si O O Si O O O O O O O O O O Si O Si Si O O Si O O O O O O O O Si O O O O Hf Hf O O O O O O O O Hf Hf O O Hf O O O Hf O O O O Hf Hf O O O O Hf O Hf O O O Hf O Hf Hf O O O O O Hf Hf Hf O O O Hf Hf O O Hf O Hf O O O Hf O Hf O O O O Hf O Hf O O O O Ge Ge O O O O O O O O O O O Ge B O Ge Ge B Ge", "tags": "01101111001111000100001000001101110101111011110100001100111001111000101021211221222121121211111111222211122221221211122112212211122222112112221111111111111111111111111", "positions_angstrom": [[9.99, 1.163, 5.31], [6.547, 1.265, 10.629], [6.096, 8.108, 12.601], [6.334, 0.602, 7.1], [10.447, 8.561, 9.219], [9.443, 4.903, 11.34], [8.984, 3.396, 10.98], [0.422, 9.592, 11.389], [8.33, 4.993, 7.803], [7.31, 4.896, 9.067], [10.396, 1.679, 9.186], [4.077, 8.577, 9.663], [3.635, 0.734, 14.996], [10.374, 2.748, 10.424], [10.016, 8.405, 7.691], [2.273, 7.023, 6.92], [2.165, 5.665, 6.022], [8.468, 6.176, 11.332], [5.89, 4.426, 8.387], [10.462, 2.546, 6.1], [2.137, 4.033, 8.092], [7.879, 7.685, 5.877], [4.44, 4.657, 11.6], [8.198, 4.75, 6.186], [9.816, 9.944, 7.19], [5.176, 10.099, 6.548], [4.969, 8.501, 6.77], [7.59, 0.715, 6.082], [6.463, 2.316, 11.835], [7.454, 6.179, 10.033], [8.616, 7.689, 7.315], [5.702, 3.683, 11.421], [1.732, 5.064, 12.201], [9.423, 9.054, 11.787], [2.608, 6.528, 8.446], [7.894, 3.578, 9.799], [9.007, 10.452, 5.865], [3.079, 4.164, 12.332], [3.947, 4.901, 10.057], [7.627, 0.329, 9.915], [3.617, 8.83, 13.06], [3.49, 7.952, 6.326], [6.274, 6.603, 13.197], [8.165, 9.714, 10.989], [8.982, 1.003, 9.432], [5.462, 1.664, 12.921], [8.546, 9.016, 5.113], [0.706, 4.323, 13.259], [6.987, 0.029, 8.465], [0.841, 7.789, 6.97], [8.214, 6.169, 5.343], [1.482, 3.083, 5.739], [4.127, 7.418, 10.821], [4.703, 8.538, 11.91], [6.249, 7.796, 6.032], [5.566, 3.624, 6.988], [2.522, 5.124, 9.307], [7.584, 5.905, 12.627], [1.079, 0.6, 9.364], [2.477, 4.132, 6.507], [10.492, 2.224, 7.682], [8.071, 2.66, 12.141], [4.82, 9.653, 10.705], [2.537, 9.06, 9.486], [4.979, 5.78, 12.683], [5.664, 2.043, 7.3], [4.088, 3.887, 6.36], [4.992, 8.235, 8.359], [1.052, 9.574, 9.884], [6.736, 4.058, 5.939], [1.468, 5.167, 10.565], [9.41, 3.754, 5.756], [3.519, 0.637, 21.751], [1.191, 0.654, 19.391], [2.107, 5.894, 22.236], [5.732, 7.686, 18.476], [2.172, 2.361, 20.056], [8.728, 2.395, 23.715], [8.73, 9.391, 23.716], [7.395, 9.318, 19.926], [0.992, 0.644, 21.95], [6.243, 4.145, 21.951], [0.67, 9.395, 23.762], [10.231, 6.991, 16.772], [10.023, 0.643, 23.343], [2.14, 3.453, 17.355], [2.018, 0.537, 17.584], [2.108, 9.394, 22.236], [8.87, 3.849, 14.861], [8.728, 5.895, 23.718], [2.157, 9.401, 20.006], [9.107, 3.803, 19.598], [10.063, 2.024, 19.859], [6.391, 4.087, 16.454], [9.673, 7.358, 18.708], [4.511, 1.95, 17.285], [7.668, 7.32, 19.092], [4.169, 4.095, 16.856], [8.771, 7.638, 21.758], [3.478, 9.392, 23.709], [8.771, 0.639, 21.759], [0.669, 2.395, 23.763], [5.986, 9.676, 18.261], [6.357, 1.659, 15.363], [3.556, 7.396, 17.201], [6.244, 0.646, 21.95], [3.518, 4.141, 21.752], [0.99, 4.144, 21.948], [4.771, 7.644, 23.337], [1.868, 6.076, 20.178], [7.359, 9.395, 22.243], [2.106, 2.395, 22.235], [1.458, 7.671, 17.707], [5.917, 2.394, 23.764], [4.959, 6.051, 16.576], [0.471, 4.404, 18.696], [4.559, 3.812, 18.963], [4.771, 0.643, 23.336], [10.023, 4.143, 23.342], [7.93, 2.588, 16.087], [7.46, 2.406, 20.129], [0.993, 7.643, 21.949], [6.244, 7.645, 21.952], [2.625, 4.282, 19.532], [4.771, 4.144, 23.336], [5.918, 5.893, 23.764], [8.056, 6.388, 17.138], [8.675, 0.525, 19.63], [6.603, 6.714, 14.756], [7.358, 2.395, 22.242], [3.476, 2.392, 23.706], [3.478, 5.895, 23.707], [0.671, 5.893, 23.762], [10.023, 7.643, 23.342], [4.254, 9.474, 17.1], [0.866, 7.902, 19.743], [3.52, 7.64, 21.751], [7.759, 5.605, 19.982], [2.894, 7.306, 15.367], [8.768, 4.142, 21.759], [7.358, 5.895, 22.244], [5.918, 9.396, 23.764], [5.692, 2.109, 19.039], [9.295, 9.215, 13.424], [7.126, 0.989, 18.036], [4.978, 0.408, 19.444], [10.001, 6.543, 14.77], [3.496, 0.585, 16.734], [10.233, 4.84, 14.602], [1.079, 8.952, 14.047], [8.949, 0.95, 15.519], [1.894, 6.59, 12.727], [8.545, 3.362, 17.829], [9.357, 7.479, 11.465], [4.12, 3.473, 14.965], [7.736, 9.109, 17.229], [0.46, 4.948, 16.382], [9.95, 8.852, 15.748], [9.885, 0.341, 17.96], [10.224, 9.671, 20.041], [2.392, 7.852, 13.803], [10.269, 8.964, 14.338], [3.052, 5.599, 17.925], [4.869, 1.946, 14.547], [9.003, 10.155, 16.615], [1.015, 4.2, 17.442], [6.67, 5.81, 16.229]]}, "run_times": ["melt and quench of 2 cells with the learned potential PET-MAD, 64 runs (167 atoms): 2,628 to 5,734 s each on 4 vCPUs (AMD EPYC, Intel Xeon).", "r²SCAN relaxation, 127 runs (167 atoms): 89 to 947 s each on 16 vCPUs (AMD EPYC, Intel Xeon).", "HSE06 single point, 4 runs (167 atoms): 550 to 1,149 s each on 16 vCPUs (AMD EPYC, Intel Xeon)."]}